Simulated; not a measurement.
{"formula": "MnAl2(PO4)2(OH)2·8H2O", "space_group": "P-1", "property": "refractive index and optical absorption", "method": {"name": "r²SCAN+U by independent particles, moved to HSE06's gap, without excitons, local fields, phonons or spin–orbit coupling", "program": "dft", "known_error": "We have no test on magnets, and in our tests on 54 other crystals with direct gaps over 1.2 eV, it missed the refractive index measured below the gap by 3% on average."}, "notes": ["In a magnet one shift for all transitions is crude, and those within an ion's own shell, which colour many such crystals, are missing.", "The onsets share the error of HSE06's gap. We have no test on such salts of divalent manganese, and in our tests on ten ionic halides without moments, to which it gave 4 to 6 eV, HSE06 was 1.1 to 2.6 eV narrower than the measured band gap.", "The remaining notes are on the crystal's structure and ground state.", "In our tests on oxides of divalent Mn or Ni, the gap in r²SCAN with a U was mostly too narrow, by up to 1.8 eV.", "r²SCAN+U can choose the wrong magnetic order, or give one to a crystal that really has none."], "caution": "The crystal's structure or ground state is in some doubt; see the notes after the results.", "values": {"refractive_index_at_long_wavelengths": 1.54, "electronic_permittivity": 2.38, "refractive_index_at_589_nm": 1.55, "refractive_index_at_589_nm_by_polarisation": {"at 38° from c": 1.55, "at 51° from a": 1.55, "at 42° from a": 1.57}, "birefringence_at_long_wavelengths": 0.019, "birefringence_at_589_nm": 0.02, "abbe_number": 85, "onset_of_direct_absorption_at_1_per_μm_eV": 7.57, "onset_above_band_gap_eV": 2.24, "onset_of_direct_absorption_at_10_per_μm_eV": 8.35, "direct_absorption_at_589_nm_per_μm": 0, "efficiency_of_an_ideal_solar_cell_0.5_μm_thick_by_direct_absorption_percent": 0.0}, "structure": {"cell": {"a": 5.234, "b": 6.934, "c": 10.328, "alpha": 96.74, "beta": 101.66, "gamma": 110.38}, "sites": [["Mn", "1a", 0, 0, 0], ["Al", "1f", 0.5, 0, 0.5], ["Al", "1h", 0.5, 0.5, 0.5], ["H", "2i", 0.0855, 0.6537, 0.813], ["H", "2i", 0.09, 0.5769, 0.264], ["H", "2i", 0.1682, 0.6726, 0.5116], ["H", "2i", 0.1941, 0.4059, 0.9505], ["H", "2i", 0.3158, 0.4951, 0.72], ["H", "2i", 0.3055, 0.9306, 0.2064], ["H", "2i", 0.3247, 0.4239, 0.1029], ["H", "2i", 0.3901, 0.3022, 0.6712], ["H", "2i", 0.463, 0.0153, 0.8713], ["P", "2i", 0.0123, 0.9222, 0.6636], ["O", "2i", 0.0848, 0.51, 0.8026], ["O", "2i", 0.0937, 0.905, 0.8123], ["O", "2i", 0.129, 0.2988, 0.4274], ["O", "2i", 0.1872, 0.9579, 0.352], ["O", "2i", 0.2609, 0.331, 0.0155], ["O", "2i", 0.2856, 0.0439, 0.6244], ["O", "2i", 0.3317, 0.9225, 0.1147], ["O", "2i", 0.3559, 0.7095, 0.497], ["O", "2i", 0.4574, 0.4582, 0.682]], "relaxed_in": "r²SCAN+U (U = 1.7 eV on Mn)", "starting_structure": "a calculated one from the Materials Project"}, "ground_state": {"method": "r²SCAN+U", "program": "dft", "energy_above_hull_meV_per_atom": 1, "magnetic_order": "ferromagnetic", "kind_of_order_is_decided_in_this_method": false}, "notes_on_the_results": {"notes": ["Every transition is moved up by 1.14 eV, which makes the least direct gap 5.33 eV, as in HSE06. That is also its band gap.", "The transition across r²SCAN+U's least direct gap, at Γ, is forbidden or nearly so: its Kane energy 2|p|²/m is under 0.01 eV. The first transition at that point whose mean Kane energy is 1 eV or more lies 2.56 eV higher.", "Direct absorption that is under 1 per μm, but can still matter in a thick piece, begins at the least direct gap of 5.33 eV.", "Some polarisation reaches 1 per μm at 7.19 eV, and at 7.79 eV all of them do, a spread of 0.60 eV. The first polarisation lies at 30° from b and the last at 13° from a, 87° apart.", "The remaining notes are on the crystal's structure and ground state.", "The magnetic order is undecided, since the lowest states are too close to rank with confidence.", "The gap depends on the order: in r²SCAN+U and on the same k-points, another state, with opposed spins and no net moment, has a gap that is 0.07 eV wider."]}, "run_times": {"this_property": ["HSE06 single point with band energies (41 atoms, 18 k-points, bands at 6 k-points, spin-polarised): 40 s on 16 vCPUs (AMD EPYC).", "r²SCAN+U single point with independent-particle optics, 2 runs (41 atoms, 126 k-points, spin-polarised): 86 s (1 k-point for the optics, 64 empty bands) and 16 min (95 empty bands) on 16 vCPUs (AMD EPYC).", "Together these used 4.8 vCPU-hours."]}}